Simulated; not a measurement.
{"formula": "In3AlP4", "space_group": "P-43m", "property": "band gap's change with temperature", "method": {"name": "the non-adiabatic theory of Allen, Heine and Cardona, with r²SCAN's electrons and harmonic phonons from displaced atoms in a supercell, and a learned potential's thermal expansion", "program": "VASP 6.6.1, with our DFT code for the Born charges, the electronic permittivity and the expansion's effect on the gap; UPET 0.3.1 for the learned potentials; phonopy 4.13.0 to test the phonons; and our own scripts for the force constants, the longest polar waves, Fröhlich's estimate and the expansion", "known_error": "In our tests on tetrahedral group IV, III–V and II–VI semiconductors, 12 slopes near 300 K were typically 12% off measurement, mostly too gentle, and 15 zero-point shifts 40% off (most against the values in Miglio et al., arXiv:2011.12765), mostly too large in size, but other crystals may err far more: in LiH the method missed nearly all of the gap's measured fall from 0 to 300 K."}, "notes": ["Each shift, and each change of the cell, is from the static crystal, whose atoms are at rest. A band edge's shift is positive upward in energy. The edges' wave vectors are the ground state's, and a real or warm crystal may order its valleys otherwise. Excitons, spin–orbit coupling and the phonons' anharmonicity are left out.", "The thermal expansion is by the quasi-harmonic approximation to first order, in the learned potential PET-OMAD, on a structure that the potential relaxed and DFT didn't. Its strains are put on the cell that is given, and DFT gives their effect on the gap.", "Such potentials' expansions are typically 10 to 20% off measurement, and sometimes far more.", "The phonons were calculated in one supercell, of 64 atoms and with one wave vector for its electrons, and interpolated to a mesh of 16×16×16, with a correction for longer polar waves.", "The interpolation has the atoms' dipoles but not their quadrupoles, which overstates the piezoelectric coupling to sound, and can steepen the gap's fall by a few hundredths of a meV/K.", "Fröhlich's binding, αħω, is what the field of the polar phonons alone would give a carrier at its band edge, and is only for comparison. Its mass is the square of the mean of √m over directions and over the edge's bands, a polar phonon's energy from the edge.", "The gap at 300 K is the ground state's gap plus the shift, so it has that gap's error.", "The remaining notes are on the crystal's structure and ground state.", "The gap in r²SCAN is typically 20 to 30% too narrow, by our tests."], "values": {"slope_at_300_K_meV_per_K": -0.41, "zero_point_shift_meV": -92, "shift_at_300_K_meV": -169, "change_from_0_to_300_K_meV": -77, "band_gap_at_300_K_in_r²SCAN_eV": 1.52, "by_vibrations_at_a_fixed_lattice": {"slope_at_300_K_meV_per_K": -0.34, "zero_point_shift_meV": -63, "shift_at_300_K_meV": -133}, "by_thermal_expansion": {"slope_at_300_K_meV_per_K": -0.07, "zero_point_shift_meV": -29, "shift_at_300_K_meV": -36}, "valence_edge_at_a_fixed_lattice": {"at": "Γ", "slope_at_300_K_meV_per_K": 0.15, "zero_point_shift_meV": 34, "shift_at_300_K_meV": 65}, "conduction_edge_at_a_fixed_lattice": {"at": "Γ", "slope_at_300_K_meV_per_K": -0.18, "zero_point_shift_meV": -29, "shift_at_300_K_meV": -68}, "frohlich_coupling": {"hole": 0.4, "electron": 0.18}, "frohlich_binding_meV": {"hole": 17, "electron": 8}, "frohlich_mass_m_e": {"hole": 0.69, "electron": 0.14}, "mean_electronic_permittivity": 8.9, "mean_static_permittivity": 11.7, "mean_polar_phonon_meV": 44, "mean_phonon_meV": 29, "rms_displacement_along_one_axis_pm": {"Al": {"0 K": 5.2, "300 K": 9.0}, "P": {"0 K": 4.9, "300 K": 8.7}, "In": {"0 K": 4.0, "300 K": 9.3}}, "volume_change_in_a_learned_potential_percent": {"0 K": 0.44, "300 K": 0.55}}, "measured": ["Measured on AlIn3P4 (alloy, P63mc): band gap 2.05 eV (nanostructure, 300 K, cathodoluminescence)."], "structure": {"cell": {"a": 5.793}, "sites": [["In", "3c", 0, 0.5, 0.5], ["Al", "1a", 0, 0, 0], ["P", "4e", 0.2386, 0.2386, 0.2386]], "relaxed_in": "r²SCAN", "starting_structure": "a calculated one from the Alexandria database"}, "ground_state": {"method": "r²SCAN", "program": "our DFT code", "energy_above_hull_meV_per_atom": 9, "band_gap_eV": 1.69, "magnetic_order": "none"}, "notes_on_the_results": {"notes": ["A second learned potential, PET-MAD, gives its own expansion, likewise of a structure that it relaxed, which moves the gap by −30 meV at 0 K and −42 meV at 300 K, with a slope of −0.090 meV/K.", "Halving that mesh moves the shifts at 0 and 300 K by 6 and 2 meV, and the slope by 0.02 meV/K.", "In VASP's runs for the vibrations, the gap between the wave vectors of the ground state's edges is 1.69 eV before any shift."]}, "run_times": {"this_property": ["Our DFT code, r²SCAN single point, 8 runs (8 atoms): from 6 s (5×5×5 k-mesh) to 10 s (256 k-points) on 4 vCPUs (AMD EPYC), summing to 67 s.", "Our DFT code, r²SCAN DFPT permittivity and Born charges with their ground state (8 atoms, 5×5×5 k-mesh, further k-points of its own for the field's response): 28 s on 4 vCPUs (AMD EPYC).", "The learned potential PET-OMAD, relaxation, and quasi-harmonic phonons in supercells (8-atom unit cell): 42 s on 4 vCPUs (AMD EPYC).", "Our DFT code, r²SCAN single point with band energies, 7 runs (8 atoms, 54 k-points, bands at 26 k-points): 8 to 13 s each on 4 vCPUs (AMD EPYC), summing to 72 s.", "The learned potential PET-MAD, relaxation, and quasi-harmonic phonons in supercells (8-atom unit cell): 98 s on 4 vCPUs (AMD EPYC)."]}}